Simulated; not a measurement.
{"formula": "La2O2(O2)", "space_group": "C2/m", "property": "point defect", "of": {"defect": "interstitial H"}, "method": {"name": "HSE06 supercell at one k-point, with the atoms held where r²SCAN left them after a search in PBEsol, and corrected for its size", "program": "VASP 6.6.1, with our DFT code for the band gap and the permittivities, and pydefect 0.10.1 for the correction", "known_error": "This sort of defect wasn't checked systematically, but donors' levels deeper than 0.1 eV were 0.3 eV from measured ones on average, and anion vacancies' 0.5 eV."}, "notes": ["Charges from +1 to −1 were calculated, in a supercell of 54 atoms whose images lie 9.8 Å apart. There, at one mean-value k-point, away from Γ, VASP relaxed twelve defect structures with PBEsol, and then, with r²SCAN, the best at each charge that the defect held. A relaxation stops, often at its first step in the second functional, once it is predicted to gain under 4 meV more in the first or 8 meV in the second, and that gain is counted. One that runs out of steps may have up to 50 meV left. The size correction (after Kumagai and Oba) uses a static permittivity of 14.8 to 16.6 by axis.", "Only its likeliest places were calculated, so a lower one may have been missed. Only the nearest neighbours are listed, so longer bonds may be left out.", "The remaining notes are on the crystal's structure and ground state.", "The gap in r²SCAN is typically 20 to 30% too narrow, by our tests."], "caution": "Some of these results are doubtful; see the notes after them.", "structure": {"cell": {"a": 6.811, "b": 4.126, "c": 6.684, "beta": 97.84}, "sites": [["La", "4i", 0.2009, 0, 0.2312], ["O", "4i", 0.1533, 0, 0.8614], ["O", "4i", 0.4271, 0, 0.5728]], "relaxed_in": "r²SCAN", "starting_structure": "a calculated one from the Open Quantum Materials Database"}, "values": {"host_band_gap_eV": 5.28, "stable_charges": [1, -1], "transition_levels": [{"charges": "+1/-1", "above_valence_band_eV": 1.75, "below_conduction_band_eV": 3.53}]}, "ground_state": {"method": "r²SCAN", "program": "our DFT code", "energy_above_hull_meV_per_atom": 0, "magnetic_order": "none"}, "notes_on_the_results": {"notes": ["VASP then ran HSE06 on five of the defect's structures and on the perfect cell, with the atoms held. Those are the states that were stable in r²SCAN or might become so, and the hybrid hasn't tested any other charge. The valence-band top is the perfect cell's highest level, moved by r²SCAN's step from its k-point to the true top, and the gap of 5.3 eV is HSE06's by our DFT code.", "As the Fermi level rises through the gap, the defect's charge goes from +1 to −1. (+1/−1) lies 1.75 eV above the valence-band top and 3.53 eV below the conduction-band bottom. It takes more than one electron at once (negative U), and there the charge 0 lies 0.50 eV higher.", "Counting from the valence-band top, the study from r²SCAN's energies, in the same gap, has (+1/−1) at 1.66 eV.", "At a charge of +1, it has 1 O at 0.97 Å. At a charge of −1, it has 1 O at 1.03 Å.", "Much of the conduction-band bottom lies on La, whose 4f levels r²SCAN misplaces, so the defect's levels are less sure than usual. In r²SCAN the lowest state at a charge of −1 came from the proton's own structure, and lies 2.66 eV below the best from the other starting structures. From +1 to that state the H stays bonded to O, and one O–O bond lengthens from 1.50 to 2.53 Å.", "HSE06 often makes so wide a gap too narrow, by a few tenths of an eV or, in the widest, by over 2 eV, so levels may lie further from one edge or both than is given, and one just inside the true gap may be missed."]}, "run_times": {"this_property": ["Our DFT code, r²SCAN single point (6 atoms, 108 k-points): 2 s on 4 vCPUs (AMD EPYC 9R45).", "Our DFT code, HSE06 single point with band energies (6 atoms, 64 k-points, bands at 7 k-points): 46 s on 16 vCPUs (AMD EPYC).", "Our DFT code, r²SCAN single point with band energies (6 atoms, 243 k-points, bands at 4 k-points): 5 s on 4 vCPUs (AMD EPYC 9R45).", "Our DFT code, r²SCAN DFPT Γ-point phonons, permittivity and Born charges with their ground state (6 atoms, 108 k-points, further k-points of its own for the field's response): 23 s on 4 vCPUs (Intel Xeon 6975P-C).", "pydefect, finite-size charge corrections, 30 runs: 2 to 3 s each on 4 vCPUs (AMD EPYC), summing to 80 s.", "Its runs, timed or not, include those on the perfect crystal, and the semilocal search for the defect's structures."]}}